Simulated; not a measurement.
{"formula": "RbIrCdH6", "space_group": "P312", "property": "elastic stiffness", "method": {"name": "r²SCAN, from the stresses under strains of about 1% with the atoms relaxed, at 0 K", "program": "dft", "known_error": "In our tests of r²SCAN on semiconductors and insulators without moments, the bulk modulus was typically 6% from the measured one (167 crystals), and the shear modulus 4%, mostly too high (57)."}, "notes": ["The constants are the independent ones, in Voigt's notation, with x along a and y in the plane of a and b.", "The first three moduli are a polycrystal's, as Hill's means of Reuss's and Voigt's bounds, and they give the sound speeds and the Debye temperature. The hydrostatic bulk modulus is a single crystal's, in the limit of zero pressure. The minimum conductivity is Cahill's estimate of what vibrations alone would carry in the same solid fully disordered, at high temperature, and isn't the crystal's.", "An elastically stable crystal can still have unstable vibrations.", "The values leave out spin–orbit coupling.", "The remaining notes are on the crystal's structure and ground state.", "The gap in r²SCAN is typically 20 to 30% too narrow, by our tests.", "With spin–orbit coupling a gap in r²SCAN is usually too narrow, so it needn't be nearer the real one than the gap without."], "caution": "Some of these results are doubtful; see the notes after them.", "values": {"bulk_modulus_GPa": 34.3, "shear_modulus_GPa": 9.7, "young_modulus_GPa": 26.5, "poisson_ratio": 0.37, "elastically_stable": true, "elastic_constants_GPa": {"C11": 80.7, "C12": 43.1, "C13": 12.7, "C33": 41.4, "C44": 2.9, "C15": 1.8}, "density_g_per_cm3": 5.17, "hydrostatic_bulk_modulus_GPa": 30.8, "bulk_modulus_bounds_GPa": [30.8, 37.8], "shear_modulus_bounds_GPa": [5.5, 13.9], "universal_anisotropy_index": 7.9, "bulk_over_shear_modulus": 3.54, "young_moduli_along_x_y_z_GPa": [54.2, 54.2, 38.8], "linear_compressibilities_along_x_y_z_per_TPa": [5.98, 5.98, 20.5], "longitudinal_sound_speed_km_per_s": 3.02, "transverse_sound_speed_km_per_s": 1.37, "mean_sound_speed_km_per_s": 1.54, "debye_temperature_K": 190, "minimum_lattice_thermal_conductivity_W_per_m_K": 0.55}, "structure": {"cell": {"a": 4.903, "c": 6.117}, "sites": [["Rb", "1a", 0, 0, 0], ["Ir", "1d", "1/3", "2/3", 0.5], ["Cd", "1f", "2/3", "1/3", 0.5], ["H", "6l", 0.0802, 0.3897, 0.3319]], "relaxed_in": "r²SCAN", "starting_structure": "a calculated one from the Alexandria database"}, "ground_state": {"method": "r²SCAN", "program": "dft", "energy_above_hull_meV_per_atom": 0, "magnetic_order": "none"}, "notes_on_the_results": {"notes": ["The crystal is so anisotropic that its polycrystal's shear modulus, and what follows from that, is only a rough guide."]}, "run_times": {"this_property": ["r²SCAN relaxation in a fixed cell for the elastic constants, 4 runs (9 atoms, 180 k-points): from 10 s (5 steps) to 18 s (7 steps) on 16 vCPUs (Intel Xeon), summing to 57 s.", "r²SCAN relaxation in a fixed cell for the elastic constants (9 atoms, 180 k-points, 1 step): 16 s on 4 vCPUs (Intel Xeon).", "Together these used 16 vCPU-minutes."]}}